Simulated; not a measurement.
{"formula": "LiH3As2O7", "space_group": "C2/m", "property": "Seebeck coefficient against doping and temperature", "of": {"carriers": "electrons"}, "method": {"name": "Boltzmann equation at a constant relaxation time, on HSE06's bands with spin–orbit coupling, as our own script fitted them to its levels and r²SCAN's", "program": "The DFT code and BoltzTraP2 26.3.1", "known_error": "In our only tests with gaps over 1 eV in r²SCAN, on three oxides and TiCoSb, whose gaps reach 2.2 eV, it fell short of all 14 measured coefficients, typically by a third."}, "notes": ["BoltzTraP2 interpolated the bands from 98 k-points that symmetry leaves distinct, and misses further points near the edges by about 4 meV.", "Each mass is that of one parabolic band with as many electrons and the same conductivity or Seebeck coefficient.", "The values without an axis are for grains of all orientations side by side. In so low a symmetry the axes are the conductivity's principal ones, which are found anew at each doping and temperature.", "While one sign of carrier conducts, the coefficient depends on how the relaxation time changes with energy, and not on its length. The second set of values has scattering in proportion to the density of states, which in doped crystals missed measurements by more, nearly always falling short, and sometimes had the wrong sign.", "The highest power factor is sought among the dopings of 10¹⁷ to 10²¹ per cm³ that give the coefficient the carriers' own sign, and leave the Fermi level within 0.5 eV of the gap.", "Doping only moves the Fermi level in the static crystal's bands, which is crude at 10²¹ per cm³. Phonon drag and polarons are left out, and whether the crystal can be so doped or so heated isn't calculated.", "The remaining notes are on the crystal's structure and ground state.", "The gap in r²SCAN is typically 20 to 30% too narrow, by our tests."], "caution": "Some of these results are doubtful; see the notes after them.", "values": {"net_doping_per_cm3": [1e+18, 1e+19, 1e+20, 1e+21], "seebeck_coefficient_microvolt_per_K": {"300 K": [-414, -222, -74, null], "600 K": [-504, -308, -132, null], "900 K": [-558, -361, -176, null]}, "seebeck_coefficient_with_scattering_by_density_of_states_microvolt_per_K": {"300 K": [-364, -178, -46, null], "600 K": [-453, -259, -91, null], "900 K": [-505, -308, -127, null]}, "seebeck_coefficient_by_axis_microvolt_per_K": {"best conducting": {"300 K": [-414, -223, -74, null], "600 K": [-505, -309, -133, null], "900 K": [-559, -362, -177, null]}, "second": {"300 K": [-414, -222, -73, null], "600 K": [-504, -308, -132, null], "900 K": [-558, -361, -175, null]}, "third": {"300 K": [-413, -222, -74, null], "600 K": [-504, -308, -132, null], "900 K": [-558, -361, -175, null]}}, "conductivity_over_relaxation_time_1e18_per_ohm_m_s": {"300 K": [0.051, 0.51, 4.8, null], "600 K": [0.049, 0.49, 4.7, null], "900 K": [0.047, 0.47, 4.5, null]}, "conductivity_over_relaxation_time_by_axis_1e18_per_ohm_m_s": {"best conducting": {"300 K": [0.053, 0.53, 5.0, null], "600 K": [0.051, 0.51, 4.9, null], "900 K": [0.049, 0.49, 4.7, null]}, "second": {"300 K": [0.051, 0.51, 4.8, null], "600 K": [0.049, 0.49, 4.7, null], "900 K": [0.047, 0.47, 4.5, null]}, "third": {"300 K": [0.049, 0.48, 4.6, null], "600 K": [0.047, 0.46, 4.4, null], "900 K": [0.044, 0.44, 4.3, null]}}, "fermi_level_above_the_conduction_band_bottom_eV": {"300 K": [-0.06, 0.01, 0.14, null], "600 K": [-0.17, -0.05, 0.12, null], "900 K": [-0.31, -0.13, 0.09, null]}, "conductivity_mass_in_electron_masses": {"300 K": [0.55, 0.55, 0.59, null], "600 K": [0.57, 0.58, 0.6, null], "900 K": [0.6, 0.6, 0.63, null]}, "seebeck_mass_in_electron_masses": {"300 K": [0.54, 0.54, 0.55, null], "600 K": [0.54, 0.54, 0.55, null], "900 K": [0.55, 0.55, 0.56, null]}, "highest_power_factor_over_relaxation_time_1e10_W_per_m_K2_s": {"300 K": 3.0, "600 K": 8.2, "900 K": 14}, "doping_at_that_power_factor_per_cm3": {"300 K": 4e+19, "600 K": 1e+20, "900 K": 2e+20}, "seebeck_coefficient_at_that_power_factor_microvolt_per_K": {"300 K": -130, "600 K": -135, "900 K": -141}, "gap_of_these_bands_eV": 5.72}, "structure": {"cell": {"a": 11.465, "b": 9.175, "c": 5.62, "beta": 115.52}, "sites": [["Li", "4g", 0, 0.1512, 0], ["H", "4i", 0.3121, 0, 0.6743], ["H", "8j", 0.1309, 0.1522, 0.5058], ["As", "4h", 0, 0.3472, 0.5], ["As", "4i", 0.2707, 0, 0.0443], ["O", "4i", 0.1336, 0, 0.0674], ["O", "4i", 0.2325, 0, 0.7106], ["O", "4i", 0.4233, 0, 0.5902], ["O", "8j", 0.0747, 0.2197, 0.3709], ["O", "8j", 0.1368, 0.346, 0.8389]], "relaxed_in": "r²SCAN", "starting_structure": "a measured one from the Crystallography Open Database"}, "ground_state": {"method": "r²SCAN", "program": "dft", "energy_above_hull_meV_per_atom": 0, "magnetic_order": "none"}, "notes_on_the_results": {"notes": ["The bands are r²SCAN's, corrected by a fit to HSE06's own levels at 38 k-points. Near the edges the fit misses a point that is left out of it by about 7 meV, on average.", "The bands have a gap of 5.72 eV, against a gap of 4.44 eV in r²SCAN with spin–orbit coupling.", "Within 0.3 eV of their bottom, the conduction bands have minima at Γ (one valley). Near the valence band's top the fit misses one of HSE06's own levels by 28 meV.", "A null Seebeck coefficient at one doping is where the Fermi level would lie over 0.5 eV beyond the gap, which wasn't calculated."]}, "run_times": {"this_property": ["r²SCAN+SOC single point with band energies, 5 runs (26 atoms, 36 k-points): from 21 s (bands at 8 k-points) to 76 s (bands at 91 k-points) on 16 vCPUs (Intel Xeon), summing to 3.1 min.", "Gaussian-process model of a hybrid's correction to the bands, 3 runs: 1 s each on 4 vCPUs (AMD EPYC), summing to 3 s.", "HSE06+SOC single point with band energies, 3 runs (26 atoms, 18 k-points, light settings): from 2.5 min to 4.8 min (both of those: bands at 9 k-points) on 16 vCPUs (Intel Xeon), summing to 11 min.", "BoltzTraP2, band interpolation and Boltzmann transport (26 atoms, 14 bands, 98 irreducible k-points): 3 s on 4 vCPUs (AMD EPYC).", "BoltzTraP2, band interpolation and search for valleys (26 atoms, 14 bands, 98 irreducible k-points): 2 s on 4 vCPUs (AMD EPYC).", "Together these used 3.7 vCPU-hours."]}}